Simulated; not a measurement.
{"formula": "CaIn2As2", "space_group": "R-3m", "property": "surface energy and band edges", "of": {"face": "(1 0 -1 1)", "termination": "In, with As at 0.65 Å beneath it as cut"}, "method": {"name": "r²SCAN+rVV10 on a slab, with HSE06 for the band edges that are marked so", "program": "dft", "known_error": "In our tests on ten faces, ionisation energies were on average 0.4 eV off in HSE06 and 0.8 in r²SCAN, and up to 1.1 and 1.7 too low (MgO), and seven faces' affinities 0.3 and 0.4 eV off on average, and up to 0.9 and 1.2; the surface energy is untested."}, "notes": ["The band edges given are the crystal's own.", "The surface stress is rough: in our test on one face of a metal, it went from 0.8 to 1.9 N/m with the mesh and the thickness.", "The cut breaks 10.8 In–As (2.69 Å), 5.4 Ca–As (3.01 Å) and 2.7 In–In (2.78 Å) bonds per nm², for the two new faces together.", "The slab is bare and stoichiometric. A learned potential (PET-OMat) chose its cut and starting positions, from which r²SCAN+rVV10 relaxed it, with its middle held. A reconstruction may have been missed."], "caution": "Some of these results are doubtful; see the notes after them.", "values": {"surface_energy_J_per_m2": 0.96, "ionisation_energy_eV": 3.66, "electron_affinity_eV": 3.37, "ionisation_energy_hse06_eV": 3.64, "electron_affinity_hse06_eV": 3.17, "work_function_eV": 4.15, "gap_at_face_eV": 0.0, "tensile_surface_stress_averaged_over_directions_N_per_m": 1.2, "outer_atoms_move_out_from_slab_middle_A": {"In": -0.36}}, "structure": {"cell": {"a": 4.161, "c": 26.511}, "sites": [["Ca", "3a", 0, 0, 0], ["In", "6c", 0, 0, 0.4476], ["As", "6c", 0, 0, 0.265]], "relaxed_in": "r²SCAN+rVV10", "starting_structure": "a calculated one from the Alexandria database", "slab": {"atoms": 30, "thickness_A": 21.4, "surface_cell": {"a": 4.16, "b": 9.16, "gamma": 103.1}}}, "ground_state": {"method": "r²SCAN+rVV10", "program": "dft", "energy_above_hull_meV_per_atom": 0, "magnetic_order": "none"}, "notes_on_the_results": {"notes": ["Relaxing forms new In–As bonds of 2.77 Å in place of severed ones.", "It moves In atoms by up to 2.2 Å, so the values are of a face that has rearranged, and may no longer end as it was cut.", "The face has states of its own at the Fermi level. Moments or a larger reconstruction could open a gap and lower the energy.", "In the slab's middle the Fermi level lies 0.5 eV under the crystal's gap. In a thick crystal, charge would pass between the face and the inside and bend the bands, so the ionisation energy and the affinity may be too low by about as much.", "HSE06 was run on a mesh that is coarse for a slab with no gap, so its band edges are less sure.", "Another cut of this face gives 0.92 J/m².", "The remaining notes are on the crystal's structure and ground state.", "In r²SCAN+rVV10, a gap as narrow as this crystal's is often half the real one, or less."]}, "run_times": {"this_property": ["The learned potential PET-OMat, first guess at the structure, which DFT may not use (5 atoms): 6 s on 4 vCPUs (AMD EPYC).", "The learned potential PET-OMat, screening and relaxations of candidate slabs, 3 runs (at most 128 atoms): from 20 s (1 face) to 2.8 min (12 faces) on 16 vCPUs, summing to 3.9 min.", "r²SCAN+rVV10 relaxation in a fixed cell, 9 runs (cell with vacuum): from 26 s (20 atoms, 36 k-points, 2 steps) to 74 s (60 atoms, 9 k-points, 5 steps) on 16 vCPUs (AMD EPYC), summing to 6.2 min.", "r²SCAN+rVV10 single point, 11 runs: from 9 s (10 atoms, 160 k-points) to 80 s (60 atoms, 16 k-points, cell with vacuum) on 16 vCPUs (AMD EPYC), summing to 6.0 min.", "r²SCAN+rVV10 single point, 5 runs: from 14 s (5 atoms, 231 k-points) to 59 s (5 atoms, 1,482 k-points) on 4 vCPUs (AMD EPYC), summing to 2.6 min.", "r²SCAN+rVV10 single point with band energies, 3 runs (cell with vacuum): from 44 s (30 atoms, 28 k-points, bands at 26 k-points) to 1.8 min (60 atoms, 16 k-points, bands at 17 k-points) on 16 vCPUs (AMD EPYC), summing to 3.5 min.", "r²SCAN+rVV10 single point with band energies, 2 runs (5 atoms, bands at 1 k-point): 5 s (121 k-points) and 6 s (196 k-points) on 4 vCPUs (AMD EPYC).", "HSE06 single point with band energies, 2 runs (5 atoms, 121 k-points, bands at 3 k-points): 20 to 21 s each on 16 vCPUs (AMD EPYC).", "HSE06 single point, 4 runs (cell with vacuum): from 45 s (20 atoms, 12 k-points) to 89 s (40 atoms, 4 k-points) on 16 vCPUs (AMD EPYC), summing to 4.7 min.", "Together these used 6.9 vCPU-hours.", "These runs were for 4 cuts of its faces together."]}}